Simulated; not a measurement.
{"formula": "TiMnPtAl", "space_group": "F-43m", "property": "effective masses", "method": {"name": "r²SCAN without spin–orbit coupling or phonons, as the bare bands' conductivity masses, averaged over each edge's carriers at 300 K", "program": "The DFT code and BoltzTraP2 26.3.1", "known_error": "We have no test on the edges of a gap that may lie between d levels, whose masses depend strongly on the functional."}, "notes": ["The distance to the next band is the least at one k-point, among the states within 0.1 eV of the edge.", "Spin–orbit coupling splits a degenerate valence top, and in our tests on nine cubic crystals made the holes' density-of-states mass 1.8 times lighter.", "The remaining notes are on the crystal's structure and ground state.", "In an intermetallic compound, boride, carbide or silicide of a transition metal, the gap in r²SCAN can be too wide as well as too narrow."], "caution": "Some of these results are doubtful; see the notes after them.", "structure": {"cell": {"a": 6.014}, "sites": [["Ti", "4a", 0, 0, 0], ["Mn", "4c", 0.25, 0.25, 0.25], ["Pt", "4d", 0.75, 0.75, 0.75], ["Al", "4b", 0.5, 0.5, 0.5]], "relaxed_in": "r²SCAN", "starting_structure": "a calculated one from the Open Quantum Materials Database"}, "values": {"electron_mass_mₑ": 1.1, "electron_density_of_states_mass_mₑ": 2.2, "effective_density_of_conduction_states_at_300_K_per_cm3": 8.2e+19, "conduction_bottom_at": "X", "distance_to_the_next_conduction_band_eV": 0.15, "hole_mass_mₑ": 0.66, "hole_density_of_states_mass_mₑ": 1.3, "effective_density_of_valence_states_at_300_K_per_cm3": 3.6e+19, "valence_top_at": "Γ", "distance_to_the_next_valence_band_eV": 0.0}, "ground_state": {"method": "r²SCAN", "program": "dft", "energy_above_hull_meV_per_atom": 44, "magnetic_order": "none"}, "notes_on_the_results": {"notes": ["Three bands meet at the valence top.", "The gap of these bands, 0.48 eV, is well under HSE06's with spin–orbit coupling, 1.11, but HSE06 can overstate the gaps of such compounds, so either may be the nearer."]}, "run_times": {"this_property": ["r²SCAN single point with band energies, 6 runs (4 atoms, 432 k-points): from 5 s (bands at 22 k-points) to 13 s (bands at 320 k-points) on 4 vCPUs (AMD EPYC), summing to 52 s.", "BoltzTraP2, band interpolation and Boltzmann transport (4 atoms, 6 bands, 374 irreducible k-points): 30 s on 4 vCPUs (AMD EPYC).", "Together these used 5.5 vCPU-minutes."]}}